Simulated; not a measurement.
{"formula": "Y2Hf2O5Se2", "space_group": "I4/mmm", "property": "point defect", "of": {"defect": "Hf vacancy"}, "method": {"name": "HSE06 supercell at one k-point, with the atoms held where r²SCAN left them after a search in PBEsol, and corrected for its size", "program": "VASP 6.6.1, with our DFT code for the band gap and the permittivities, and pydefect 0.10.1 for the correction", "known_error": "This sort of defect wasn't checked systematically, but donors' levels deeper than 0.1 eV were 0.3 eV from measured ones on average, and anion vacancies' 0.5 eV; it binds localised holes less deeply than our study in r²SCAN, by up to 2 eV in the widest gaps."}, "notes": ["Charges from +2 to −4 were calculated, in a supercell of 99 atoms whose images lie 11.8 Å apart. There, at one mean-value k-point, away from Γ, VASP relaxed 33 defect structures with PBEsol, and then, with r²SCAN, the best at each charge that the defect held. A relaxation stops, often at its first step in the second functional, once it is predicted to gain under 4 meV more in the first or 8 meV in the second, and that gain is counted. One that runs out of steps may have up to 50 meV left. The size correction (after Kumagai and Oba) uses a static permittivity of 13.2 to 16.7 by axis.", "The remaining notes are on the crystal's structure and ground state.", "The gap in r²SCAN is typically 20 to 30% too narrow, by our tests.", "With spin–orbit coupling a gap in r²SCAN is usually too narrow, so it needn't be nearer the real one than the gap without."], "caution": "Some of these results are doubtful; see the notes after them.", "values": {"host_band_gap_eV": 3.1, "stable_charges": null, "transition_levels": [{"charges": "0/-1", "above_valence_band_eV": null, "below_conduction_band_eV": null}, {"charges": "-1/-2", "above_valence_band_eV": null, "below_conduction_band_eV": null}, {"charges": "-2/-3", "above_valence_band_eV": null, "below_conduction_band_eV": null}, {"charges": "-3/-4", "above_valence_band_eV": 0.61, "below_conduction_band_eV": 2.49}]}, "structure": {"cell": {"a": 3.944, "c": 24.362}, "sites": [["Y", "4e", 0, 0, 0.3343], ["Hf", "4e", 0, 0, 0.0796], ["O", "2a", 0, 0, 0], ["O", "8g", 0, 0.5, 0.1031], ["Se", "4e", 0, 0, 0.2065]], "relaxed_in": "r²SCAN", "starting_structure": "a calculated one, made by putting other elements into a structure from the Materials Project or the Crystallography Open Database and relaxing it with the learned potential PET-OMat"}, "ground_state": {"method": "r²SCAN", "program": "our DFT code", "energy_above_hull_meV_per_atom": 35, "magnetic_order": "none"}, "notes_on_the_results": {"notes": ["VASP then ran HSE06 on two of the defect's structures and on the perfect cell, with the atoms held. Those are the states that were stable in r²SCAN or might become so, and the hybrid hasn't tested any other charge. The valence-band top is the perfect cell's highest level, moved by r²SCAN's step from its k-point to the true top, and the gap of 3.1 eV is HSE06's by our DFT code. These values leave out spin–orbit coupling, which narrows the ground state's gap by 0.14 eV.", "As the Fermi level rises through the gap, the defect's charge seems to go from 0 to −1, then −2, then −3, then −4. (0/−1) isn't settled: at a charge of 0, a further hole may well be held like the one before it, but this method can't show by how much. (−1/−2) isn't settled: at a charge of −1, a further hole may well be held like the one before it, but this method can't show by how much. (−2/−3) isn't settled: at a charge of −2, a further hole may well be held like the one before it, but this method can't show by how much. (−3/−4) lies 0.61 eV above the valence-band top and 2.49 eV below the conduction-band bottom. It isn't known whether the defect can turn positive.", "Counting from the valence-band top, the study from r²SCAN's energies, in the same gap, has (0/−1) not settled; (−1/−2) not settled; (−2/−3) not settled; (−3/−4) at 0.88 eV. That study's energy at a charge of −3 isn't plain r²SCAN's, whose self-interaction tends to spread a carrier. The trapped hole's energy is taken from its orbital, as calculated in the same structure without that carrier. Not all of that study's levels are settled.", "At a charge of −4, its 5 nearest O (at first 1.94 to 2.05 Å away) move about 0.15 Å outwards. At a charge of −3, with one unpaired electron and 44% of the atoms' spin on one Se, its 5 nearest O (at first 1.94 to 2.05 Å away) move by 0.1 to 0.4 Å outwards.", "At a charge of −3 a carrier has a wide orbital, which in so small a cell gains up to 0.08 eV too much by exchange with itself, so it may be bound that much less. With self-interaction taken out, the study in r²SCAN traps a hole 0.88 eV from the valence-band top, at a charge of −3. Methods can differ by half an eV or more on such a carrier, even on one structure.", "At a charge of −2 at least one starting structure didn't settle, or rearranged the whole cell, and is left out. At a charge of −2 or above, the vacancy's holes can bond the anions around it in many ways. So further starting structures brought those anions together, or moved one towards the empty site. The most promising new structures, if any, were also relaxed in r²SCAN, and count where it finds them clearly lower. A still lower one isn't ruled out.", "HSE06 often makes so wide a gap too narrow, by a few tenths of an eV or, in the widest, by over 2 eV, so levels may lie further from one edge or both than is given, and one just inside the true gap may be missed."]}, "run_times": {"this_property": ["Our DFT code, HSE06 single point (11 atoms, 49 k-points): 27 s on 16 vCPUs (AMD EPYC).", "Our DFT code, r²SCAN single point with band energies (11 atoms, 144 k-points, bands at 4 k-points): 10 s on 4 vCPUs (AMD EPYC).", "Our DFT code, r²SCAN DFPT Γ-point phonons, permittivity and Born charges with their ground state (11 atoms, 100 k-points, further k-points of its own for the field's response): 35 s on 16 vCPUs (AMD EPYC).", "pydefect, finite-size charge corrections, 36 runs: 2 to 5 s each on 4 vCPUs, summing to 87 s.", "Its runs, timed or not, include those on the perfect crystal, and the semilocal search for the defect's structures."]}}